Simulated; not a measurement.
{"series": "Scattering at Cu(110), under a thin layer or a sheet", "what_changes": "the layer", "about": "These values are gathered from the members' own records, and the series may have further members that aren't given here. A pair of members is compared in the methods that have both. The methods disagree on it if two put it in opposite orders, each by more than any stated margin, and it's otherwise too close to tell if one is within that margin. Signs are counted likewise. A percentage is null where the mean size is within the margin. Agreement between methods doesn't show that they're right.", "quantities": [{"quantity": "drift_lost", "methods_and_checks": ["Plane-wave PAW DFT in the DFT code gave the probabilities with which the face reflects each Bloch state at the Fermi level of a half-infinite crystal into each other one. Boltzmann's equation then gave what that costs a current along the face, with the crystal's own band velocities and one mean free path for all states. Nothing is fitted. Structures were relaxed in r²SCAN (with rVV10 under a sheet), in cells about 1 nm wide, but for steps and ordered layers. A learned potential first relaxed any defects and roughness, and annealed or melted any cover that was laid at random, which may have ordered. All methods share those structures. Faces and their endings were chosen by their geometry, and not by their energies. drift_lost is 0 for a face that keeps every electron's velocity along it, and 1 for a diffuse one, and it passes 1 where electrons are turned back. One minus it is the specularity that gives a thick film the same resistivity under Fuchs' boundary condition on this crystal's own Fermi surface. That isn't the one that the free-electron formula would fit, nor the share that keeps its wavevector. The added resistivity times the thickness is for one such face on a film that is much thicker than the mean free path, and doesn't depend on that path. Both are means over the current's directions in the face, unless one is named. A point defect's cross-section is the rise in drift_lost over the flat bare face's, times the area for each defect. The atoms are frozen. Left out are roughness on scales beyond the cell, any conduction by surface states or by a covering layer itself, collisions while an electron lingers at the face, and a thin film's own quantised bands. This method missed its lab check. The main method differed from 14 measured rises in resistivity of thin single-crystal films, of 6 elemental metals, by a factor of 1.8 on average (all too low), with a guessed roughness or cover and the other face diffuse. In the one magnet it was over fourfold too low. It differed from 12 measured effects of covering or roughening a face by a factor of 2.0 on average, and on differences between one metal's covers did hardly better than predicting none. Nearly all of those measurements are from one laboratory. No compound has a firm check. Earlier calculations of scattering at faces missed too. For adsorbates in eight small cells, a cutoff of 570 eV, a thicker slab and a denser self-consistent mesh each moved drift_lost by at most 1.5%, four times the summed k-points by at most 3% (but one bare face's by 7%), and a deeper and finer relaxation by at most 6%. Cells 1.5 times as wide moved it by at most 3% for four rough faces and by +13% for an oxidised one, and raised four lone adsorbates' cross-sections by 0 to 23%. A smearing of 0.2 eV can itself change a face's reflections. Quantum wave packets, in tight-binding models fitted to DFT, were run on wide unrelaxed films 4 to 10 nm thick, with a lifetime of 15 fs. Their rise over the bulk's resistivity was the following multiple of this model's for the same finite film: 1.07 to 1.4 for rough Cu(111) and Cu(100), 1.4 to 1.6 for rough Rh(111), 1.6 to 2.4 for rough Mo(100), 0.8 to 0.9 for flat Cu(111), 1.2 to 1.3 for flat Rh(111), and 1.6 to 1.9 for flat Mo(100). On flat Cu(100) they gave a rise of 2 to 4%, where this model gives under 0.5%."], "members": [{"member": "flat and bare", "r²SCAN": 0.11, "PBEsol": 0.112, "LAK": 0.11}, {"member": "a thin quenched layer of Al2O3", "note": "Its two samples' drift_lost differs by 0.22.", "r²SCAN": 0.447, "PBEsol": 0.435, "LAK": 0.459}, {"member": "a thin quenched layer of Co"}, {"member": "a thin quenched layer of Cu2O", "note": "Sample 2 of the layer is at least partly crystalline: in its most ordered slice of 16 heavy atoms, the strongest Bragg peak off the normal is 0.80 of the way from that of random places to a lattice's. Its two samples' drift_lost differs by 0.06.", "r²SCAN": 0.632, "PBEsol": 0.626, "LAK": 0.635}, {"member": "a thin quenched layer of Ru", "note": "So thin a metal can crystallise as it cools, and its scattering then hangs on how its count of atoms fits the cell. Here each sample formed planes, of 16+16+1 atoms.", "r²SCAN": 0.82, "PBEsol": 0.82, "LAK": 0.815}, {"member": "a thin quenched layer of Si3N4", "r²SCAN": 0.734, "PBEsol": 0.733, "LAK": 0.73}, {"member": "a thin quenched layer of SiC", "r²SCAN": 0.983, "PBEsol": 0.978, "LAK": 0.978}, {"member": "a thin quenched layer of SiO2", "note": "Its two samples' drift_lost differs by 0.11.", "r²SCAN": 0.357, "PBEsol": 0.354, "LAK": 0.358}, {"member": "a thin quenched layer of SiO2 with about 4 more O atoms on each nm²"}, {"member": "a thin quenched layer of SiOCH"}, {"member": "a thin quenched layer of Ta", "note": "So thin a metal can crystallise as it cools, and its scattering then hangs on how its count of atoms fits the cell.", "r²SCAN": 0.998, "PBEsol": 0.985, "LAK": 1.0}, {"member": "a thin quenched layer of TaN", "note": "Its two samples' drift_lost differs by 0.09.", "r²SCAN": 0.988, "PBEsol": 0.982, "LAK": 0.986}, {"member": "a thin quenched layer of TiN", "note": "So thin a layer of TiN can crystallise as it cools, and its scattering then hangs on how its count of atoms fits the cell. Here one sample formed planes, of 24+24 atoms. Sample 1 of the layer is at least partly crystalline: in its most ordered slice of 16 heavy atoms, the strongest Bragg peak off the normal is 0.85 of the way from that of random places to a lattice's. Sample 2 of the layer is at least partly crystalline: in its most ordered slice of 16 heavy atoms, the strongest Bragg peak off the normal is 0.93 of the way from that of random places to a lattice's. Its two samples' drift_lost differs by 0.08.", "r²SCAN": 0.906, "PBEsol": 0.887, "LAK": 0.915}]}]}